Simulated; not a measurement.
{"formula": "Tl2Sr2US6", "space_group": "C2/m", "property": "refractive index and optical absorption", "method": {"name": "r²SCAN+rVV10 by independent particles, moved to HSE06's gap, without excitons, local fields, phonons or spin–orbit coupling", "program": "dft", "known_error": "In our tests on 54 crystals with direct gaps over 1.2 eV, it missed the refractive index measured below the gap by 3% on average, while Abbe numbers were about a quarter too high, and absorption near the edge was often only half the measured."}, "notes": ["The onsets share the error of HSE06's gap. In our three tests on gaps that end in an empty f level, HSE06 without spin–orbit coupling lay 0 to 1.1 eV above the measured optical gap.", "Coordinates of k are in the reciprocal axes of the conventional cell.", "The remaining notes are on the crystal's structure and ground state.", "The gap in r²SCAN+rVV10 is typically 20 to 30% too narrow, by our tests.", "With spin–orbit coupling a gap in r²SCAN+rVV10 is usually too narrow, so it needn't be nearer the real one than the gap without."], "caution": "Some of these results are doubtful; see the notes after them.", "structure": {"cell": {"a": 7.302, "b": 12.4, "c": 7.571, "beta": 108.97}, "sites": [["Tl", "4g", 0, 0.1719, 0], ["Sr", "4h", 0, 0.3353, 0.5], ["U", "2c", 0, 0, 0.5], ["S", "4i", 0.2147, 0, 0.2876], ["S", "8j", 0.2143, 0.1463, 0.7032]], "relaxed_in": "r²SCAN+rVV10", "starting_structure": "a calculated one from the Alexandria database"}, "values": {"refractive_index_at_long_wavelengths": 2.4, "electronic_permittivity": 5.78, "refractive_index_at_589_nm": 2.62, "refractive_index_at_589_nm_by_polarisation": {"along a": 2.5, "along b": 2.68, "perpendicular to the ab plane": 2.68}, "birefringence_at_long_wavelengths": 0.123, "birefringence_at_589_nm": 0.183, "abbe_number": null, "onset_of_direct_absorption_at_1_per_μm_eV": 2.69, "onset_above_band_gap_eV": 0.44, "onset_of_direct_absorption_at_10_per_μm_eV": 2.9, "direct_absorption_at_589_nm_per_μm": 0, "efficiency_of_an_ideal_solar_cell_0.5_μm_thick_by_direct_absorption_percent": 8.7}, "ground_state": {"method": "r²SCAN+rVV10", "program": "dft", "energy_above_hull_meV_per_atom": 61, "magnetic_order": "none"}, "notes_on_the_results": {"notes": ["Every transition is moved up by 1.05 eV, which makes the least direct gap 2.27 eV, as in HSE06. The band gap in HSE06 is 2.25 eV, and without phonons nothing is absorbed between the two.", "The transition across r²SCAN+rVV10's least direct gap, at the zone-boundary point k = (0.5, 0.5, 0), is forbidden or nearly so: its Kane energy 2|p|²/m is under 0.01 eV. The first transition at that point whose mean Kane energy is 1 eV or more lies 1.97 eV higher.", "Direct absorption that is under 1 per μm, but can still matter in a thick piece, begins at the least direct gap of 2.27 eV.", "Some polarisation reaches 1 per μm at 2.67 eV, and at 2.79 eV all of them do, a spread of 0.12 eV. The first polarisation lies along b and the last at 14° from c, 90° apart.", "Up to 9 eV, the mean ε₂, smoothed by 0.1 eV, has peaks of 6.9 at 3.5 eV and 10 at 5.7 eV.", "The mean index rises by 0.2642 from 656 to 486 nm, for an Abbe number of 6.2, which doesn't count, since the crystal absorbs at or near those wavelengths.", "Sunlight (AM1.5G) offers 9.8 mA/cm² above the band gap of 2.25 eV, of which a film 500 nm thick on a mirror, with no reflection at its front, absorbs 4.9. With only the radiative loss of a perfect absorber with that gap, a film's efficiency would be 8.7%.", "With an empty 5f shell, the real absorption can begin far under HSE06's gap. UO₃'s begins about 1 eV under it (Wei et al., Chem. Sci. 16, 6744, 2025), and uranyl salts absorb from 2.5 eV (Skrodzki et al., Sci. Rep. 8, 11629, 2018), though our HSE06 gives UO₂F₂ a gap of 5.0 eV. If p, d or f levels of Tl and uranium form a band edge, spin–orbit coupling mixes them, which can brighten a weak or forbidden transition, though not one that parity forbids, and can shrink the spread between polarisations. r²SCAN+rVV10 misplaces the f levels of uranium, so the transitions from or to them are unreliable.", "Spin–orbit coupling, which is left out, narrows the least direct gap by 0.20 eV, and may move the onsets by as much. The absorption at 589 nm could then be much stronger."]}, "run_times": {"this_property": ["HSE06 single point with band energies (11 atoms, 60 k-points, bands at 9 k-points): 5.0 min on 16 vCPUs (Intel Xeon).", "r²SCAN+rVV10 single point with independent-particle optics (11 atoms, 63 k-points, 128 bands, k·p interpolation between the k-points): 1.7 min on 4 vCPUs (Intel Xeon).", "r²SCAN+rVV10 single point with independent-particle optics (11 atoms, 63 k-points, 1 k-point for the optics, 40 empty bands): 65 s on 4 vCPUs (Intel Xeon).", "Together these used 92 vCPU-minutes."]}}